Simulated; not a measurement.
{"material": "amorphous Si₀.₉B₀.₁O₁.₉₅ on InAs", "family": "amorphous insulators on silicon, germanium and other cubic channels", "design": {"channel": "InAs", "host": "Si", "guest": "B", "share": 0.1, "nitrogen": 0}, "what": "one periodic stack of amorphous Si₀.₉B₀.₁O₁.₉₅ and InAs(001), with two interfaces", "formula": "In48As40B6O127Si53", "method": "A stack is periodic, with two abrupt interfaces on InAs(001), and has no native oxide, interlayer, hydrogen or fixed charge. Both of the channel's faces end in In. The insulator has just enough extra anions to take the electrons of the faces' cut bonds. The insulator was melted and quenched between the faces by the learned potential PET-MAD, with every mass set to 25 u, under restraints that keep the channel whole, its back bonds free of anions, the anions apart and the film unpolarised. Then r²SCAN relaxed it for up to about eight steps at one k-point, with the channel's inner planes held, and lined up the two sides by the potentials at their atoms. The insulator's edges are medians over 6 cells of the glass alone, which PET-MAD quenched and r²SCAN relaxed. They are from PBE0 with 1/ε∞ of exact exchange, in one snapshot of PET-MAD's zero-point and 300 K vibrations. The channel's edges are HSE06's at r²SCAN's lattice, with the valence edge raised as spin–orbit coupling raises r²SCAN's. The code is our DFT code, but for the channel's lattice and spin–orbit shift and the glass's ε∞, which are VASP's.", "check_against_measurements": {"summary": "This method failed its check, against internal photoemission from one group on 12 channels and photoemission from seven groups on silicon. Between channels, a change in the insulator's conduction edge over the channel's valence edge was 0.68 eV off (root mean square), where 0.5 was allowed and predicting no change gives 0.70. A change of insulator was 0.69 eV off for electrons, against 0.64, and 0.87 for holes, against 0.92. Without silica, both were about twice as far off as predicting no change. Against internal photoemission, the conduction edges of insulators other than silica lay 0.5 eV too low on silicon, on average, and 0.5 eV too high on germanium. Barriers for holes were 0.7 eV too high on average, and Al₂O₃'s and HfO₂'s on silicon 0.9 to 2.3 eV too high. Nine of the alloy channels weren't compared, SiGe among them. The channel's gap, which the barrier for electrons subtracts, is unchecked, as are the density, the permittivity and the bonds.", "properties": {}}, "caveats": ["The potential feels no long-range field, and it sets where the ions near the interface end up, and so the interface's dipole. Melting eight pairs again in r²SCAN moved their mean barriers by up to 0.7 eV, and the standard errors leave that out.", "A stack has a gap if r²SCAN gives it over 0.3 eV at its one k-point. The others are averaged in, and the mean is unsound if they are the majority.", "By our own rule, a cell is partly crystallised if its cations' strongest Bragg peak is over half a perfect crystal's. Glassy ones have 0.15 to 0.4 of it, and some lie between.", "The hybrid's gaps of these glasses can miss those of real films by about 2 eV either way. Silica's is 9.9 eV against a measured 8.9 (Afanas'ev and Stesmans, 2000)."], "this_stack": {"electron_barrier_ev": 5.1, "hole_barrier_ev": 4.684, "r2scan_gap_at_one_k_point_ev": 1.28}, "mean_of_all_stacks": {"electron_barrier_ev": 5.255, "hole_barrier_ev": 4.529, "percent_with_a_gap": 80.0}, "partly_crystallised": false, "strongest_bragg_peak_of_the_cations": 0.183, "mean_atom_of_the_channel_faces": {"bonds_to_insulator_anions": 2.188, "bonds_to_insulator_cations": 0.188, "bonds_along_the_face": 0.0, "share_with_under_four_bonds": 0.062}, "largest_force_left_ev_angstrom": 0.104, "quench_ps": 13.8, "structure_from_learned_potential": {"lattice_angstrom": [[12.219, 0.0, 0.0], [0.0, 12.219, 0.0], [0.0, 0.0, 34.595]], "sites_fractional": [["In", 0.9639, 0.9862, 0.4418], ["In", 0.2744, 0.2621, 0.434], ["In", 0.0368, 0.5109, 0.4401], ["In", 0.2603, 0.7617, 0.4327], ["In", 0.459, 0.9818, 0.4481], ["In", 0.7076, 0.2213, 0.4368], ["In", 0.517, 0.4996, 0.4287], ["In", 0.7585, 0.7349, 0.441], ["As", 0.1269, 0.3684, 0.3954], ["As", 0.3811, 0.116, 0.395], ["As", 0.1169, 0.887, 0.3986], ["As", 0.3787, 0.6226, 0.3926], ["As", 0.6419, 0.373, 0.3892], ["As", 0.8579, 0.1164, 0.3943], ["As", 0.6262, 0.8769, 0.4052], ["As", 0.8902, 0.6198, 0.3977], ["In", 0.9915, 0.2418, 0.3532], ["In", 0.2476, 0.0009, 0.3524], ["In", 0.0041, 0.7546, 0.3532], ["In", 0.2501, 0.4978, 0.3514], ["In", 0.5008, 0.2489, 0.3517], ["In", 0.7406, 0.9887, 0.3521], ["In", 0.5072, 0.7572, 0.355], ["In", 0.7623, 0.5093, 0.3505], ["As", 0.125, 0.125, 0.309], ["As", 0.375, 0.375, 0.309], ["As", 0.125, 0.625, 0.309], ["As", 0.375, 0.875, 0.309], ["As", 0.625, 0.125, 0.309], ["As", 0.875, 0.375, 0.309], ["As", 0.625, 0.625, 0.309], ["As", 0.875, 0.875, 0.309], ["In", 0.0, 0.0, 0.2649], ["In", 0.25, 0.25, 0.2649], ["In", 0.0, 0.5, 0.2649], ["In", 0.25, 0.75, 0.2649], ["In", 0.5, 0.0, 0.2649], ["In", 0.75, 0.25, 0.2649], ["In", 0.5, 0.5, 0.2649], ["In", 0.75, 0.75, 0.2649], ["As", 0.125, 0.375, 0.2207], ["As", 0.375, 0.125, 0.2207], ["As", 0.125, 0.875, 0.2207], ["As", 0.375, 0.625, 0.2207], ["As", 0.625, 0.375, 0.2207], ["As", 0.875, 0.125, 0.2207], ["As", 0.625, 0.875, 0.2207], ["As", 0.875, 0.625, 0.2207], ["In", 0.0, 0.25, 0.1766], ["In", 0.25, 0.0, 0.1766], ["In", 0.0, 0.75, 0.1766], ["In", 0.25, 0.5, 0.1766], ["In", 0.5, 0.25, 0.1766], ["In", 0.75, 0.0, 0.1766], ["In", 0.5, 0.75, 0.1766], ["In", 0.75, 0.5, 0.1766], ["As", 0.125, 0.125, 0.1324], ["As", 0.375, 0.375, 0.1324], ["As", 0.125, 0.625, 0.1324], ["As", 0.375, 0.875, 0.1324], ["As", 0.625, 0.125, 0.1324], ["As", 0.875, 0.375, 0.1324], ["As", 0.625, 0.625, 0.1324], ["As", 0.875, 0.875, 0.1324], ["In", 0.0102, 0.9927, 0.0879], ["In", 0.2508, 0.2469, 0.0858], ["In", 0.0023, 0.4946, 0.0914], ["In", 0.2419, 0.7614, 0.0892], ["In", 0.4965, 0.0043, 0.0898], ["In", 0.7463, 0.259, 0.088], ["In", 0.5078, 0.4941, 0.0895], ["In", 0.75, 0.7499, 0.0904], ["As", 0.1031, 0.3589, 0.0457], ["As", 0.3803, 0.1233, 0.0432], ["As", 0.1426, 0.8919, 0.0371], ["As", 0.382, 0.6351, 0.0531], ["As", 0.6367, 0.3902, 0.0404], ["As", 0.8863, 0.1313, 0.0476], ["As", 0.6161, 0.869, 0.047], ["As", 0.8887, 0.6323, 0.0518], ["In", 0.02, 0.1954, 0.992], ["In", 0.2616, 0.0333, 0.9832], ["In", 0.0271, 0.7361, 0.006], ["In", 0.2327, 0.5078, 0.0251], ["In", 0.5192, 0.2423, 0.0044], ["In", 0.7378, 0.0168, 0.0156], ["In", 0.4577, 0.7825, 0.0019], ["In", 0.7722, 0.5326, 0.0004], ["O", 0.4259, 0.4571, 0.7833], ["Si", 0.4703, 0.8776, 0.8487], ["Si", 0.1141, 0.6024, 0.7567], ["Si", 0.666, 0.5086, 0.502], ["Si", 0.4076, 0.9302, 0.5384], ["O", 0.5834, 0.411, 0.4859], ["O", 0.5659, 0.6565, 0.9089], ["Si", 0.972, 0.9857, 0.7217], ["Si", 0.806, 0.0881, 0.7681], ["O", 0.8523, 0.081, 0.5448], ["O", 0.0432, 0.0887, 0.7398], ["Si", 0.8858, 0.7633, 0.9276], ["Si", 0.1007, 0.7034, 0.6154], ["Si", 0.3861, 0.1592, 0.7551], ["O", 0.5673, 0.0341, 0.9232], ["O", 0.927, 0.986, 0.6044], ["Si", 0.0065, 0.5792, 0.6805], ["O", 0.7647, 0.3726, 0.7198], ["O", 0.1804, 0.175, 0.9962], ["O", 0.6955, 0.2154, 0.9119], ["O", 0.3155, 0.8326, 0.5349], ["O", 0.6015, 0.5693, 0.5359], ["B", 0.2157, 0.4174, 0.5761], ["O", 0.6332, 0.4098, 0.7686], ["O", 0.2192, 0.6733, 0.7429], ["Si", 0.533, 0.6221, 0.5715], ["Si", 0.2986, 0.0143, 0.8127], ["Si", 0.9562, 0.7944, 0.7768], ["Si", 0.2667, 0.6324, 0.9564], ["O", 0.386, 0.1093, 0.799], ["O", 0.7174, 0.3664, 0.8529], ["O", 0.754, 0.762, 0.9205], ["O", 0.3416, 0.185, 0.8949], ["Si", 0.4283, 0.2787, 0.9066], ["Si", 0.5241, 0.2569, 0.6273], ["O", 0.5347, 0.8982, 0.6979], ["O", 0.9193, 0.8755, 0.5385], ["Si", 0.6437, 0.7161, 0.9401], ["Si", 0.0179, 0.9325, 0.6324], ["O", 0.9117, 0.4435, 0.5748], ["O", 0.882, 0.528, 0.8495], ["Si", 0.4052, 0.4699, 0.6221], ["O", 0.1324, 0.5012, 0.7861], ["Si", 0.2301, 0.1119, 0.892], ["O", 0.2113, 0.6446, 0.5287], ["O", 0.7904, 0.5275, 0.759], ["Si", 0.2455, 0.0077, 0.6574], ["O", 0.3009, 0.1106, 0.6356], ["O", 0.9303, 0.0121, 0.8775], ["Si", 0.7622, 0.4877, 0.8649], ["Si", 0.8522, 0.3701, 0.5423], ["Si", 0.6705, 0.1078, 0.9374], ["O", 0.3397, 0.9204, 0.6702], ["Si", 0.8908, 0.1573, 0.5083], ["O", 0.2415, 0.5841, 0.9131], ["O", 0.6699, 0.1574, 0.8412], ["O", 0.8932, 0.6328, 0.6975], ["O", 0.7361, 0.9072, 0.5733], ["O", 0.2402, 0.2185, 0.4883], ["O", 0.3003, 0.4689, 0.5945], ["O", 0.7769, 0.0265, 0.9376], ["O", 0.8864, 0.8401, 0.471], ["Si", 0.3429, 0.7128, 0.7515], ["O", 0.0364, 0.6897, 0.7791], ["Si", 0.2899, 0.718, 0.5565], ["O", 0.0975, 0.6583, 0.6598], ["Si", 0.1491, 0.4948, 0.8322], ["O", 0.5766, 0.1919, 0.6642], ["Si", 0.8096, 0.6402, 0.7345], ["O", 0.2564, 0.1897, 0.746], ["O", 0.5532, 0.2035, 0.4629], ["Si", 0.9029, 0.4345, 0.9298], ["O", 0.8409, 0.7409, 0.7628], ["Si", 0.2706, 0.4565, 0.9248], ["Si", 0.4938, 0.3081, 0.4815], ["O", 0.6883, 0.6617, 0.718], ["O", 0.2795, 0.5038, 0.8373], ["O", 0.1542, 0.6441, 0.4558], ["O", 0.4261, 0.2884, 0.5208], ["O", 0.6717, 0.5913, 0.4645], ["O", 0.3538, 0.7259, 0.9592], ["O", 0.415, 0.9425, 0.9716], ["Si", 0.8824, 0.971, 0.8363], ["Si", 0.1055, 0.6439, 0.5006], ["Si", 0.6146, 0.8559, 0.5807], ["O", 0.4326, 0.347, 0.637], ["Si", 0.4713, 0.5694, 0.6915], ["O", 0.2317, 0.3753, 0.5403], ["Si", 0.7001, 0.1407, 0.6598], ["O", 0.4757, 0.1681, 0.5975], ["Si", 0.0872, 0.3198, 0.8939], ["O", 0.9146, 0.6917, 0.9649], ["B", 0.714, 0.2591, 0.5955], ["O", 0.3603, 0.8987, 0.8234], ["Si", 0.1762, 0.0828, 0.7416], ["O", 0.0413, 0.611, 0.5887], ["Si", 0.973, 0.5957, 0.8752], ["O", 0.506, 0.454, 0.7117], ["O", 0.8017, 0.2168, 0.7572], ["O", 0.9613, 0.325, 0.9106], ["O", 0.5241, 0.2858, 0.874], ["O", 0.3684, 0.3977, 0.9032], ["O", 0.6824, 0.5871, 0.8523], ["O", 0.4753, 0.56, 0.8485], ["O", 0.4164, 0.0548, 0.7271], ["O", 0.9758, 0.0985, 0.9472], ["O", 0.6999, 0.011, 0.6676], ["Si", 0.8556, 0.9638, 0.5655], ["O", 0.9879, 0.5294, 0.9157], ["O", 0.6912, 0.7902, 0.6669], ["Si", 0.4114, 0.9295, 0.7101], ["O", 0.1628, 0.6378, 0.9862], ["O", 0.546, 0.9791, 0.8363], ["Si", 0.3564, 0.1133, 0.593], ["O", 0.0067, 0.8752, 0.7444], ["O", 0.2819, 0.1828, 0.5637], ["O", 0.4126, 0.0136, 0.503], ["O", 0.2213, 0.7296, 0.5973], ["O", 0.0296, 0.5355, 0.4988], ["O", 0.3695, 0.9905, 0.5779], ["O", 0.2315, 0.0522, 0.8501], ["O", 0.782, 0.2012, 0.6892], ["Si", 0.5662, 0.6449, 0.8624], ["O", 0.6244, 0.3188, 0.6059], ["O", 0.7829, 0.4715, 0.9116], ["O", 0.5731, 0.828, 0.9522], ["O", 0.0656, 0.5385, 0.7196], ["O", 0.1459, 0.9693, 0.6296], ["O", 0.7821, 0.4531, 0.5137], ["O", 0.1039, 0.3839, 0.8529], ["Si", 0.6524, 0.2598, 0.8696], ["O", 0.8876, 0.0707, 0.805], ["O", 0.1957, 0.0377, 0.6987], ["O", 0.7437, 0.1674, 0.6161], ["O", 0.9801, 0.9606, 0.6762], ["O", 0.9378, 0.7188, 0.8872], ["O", 0.9321, 0.2833, 0.5203], ["O", 0.0338, 0.7544, 0.5068], ["O", 0.9311, 0.8854, 0.9372], ["O", 0.213, 0.0002, 0.7766], ["O", 0.3108, 0.4992, 0.9688], ["Si", 0.3866, 0.5472, 0.8147], ["O", 0.0858, 0.5974, 0.8516], ["O", 0.6514, 0.1351, 0.9833], ["O", 0.3686, 0.6671, 0.7949], ["O", 0.7675, 0.2904, 0.5637], ["O", 0.8468, 0.0145, 0.7323], ["O", 0.4653, 0.2659, 0.7508], ["O", 0.9771, 0.4883, 0.6473], ["O", 0.4262, 0.6498, 0.7238], ["O", 0.4104, 0.3671, 0.4499], ["O", 0.6108, 0.7225, 0.5855], ["B", 0.7817, 0.2629, 0.7219], ["O", 0.3783, 0.5424, 0.6599], ["O", 0.5385, 0.7639, 0.843], ["O", 0.4753, 0.2614, 0.949], ["O", 0.9867, 0.0925, 0.4856], ["O", 0.5651, 0.6384, 0.6682], ["O", 0.9388, 0.8629, 0.817], ["B", 0.9446, 0.8217, 0.5058], ["O", 0.1167, 0.4102, 0.5941], ["O", 0.5686, 0.9089, 0.6206], ["O", 0.0205, 0.8073, 0.6178], ["Si", 0.623, 0.9041, 0.6632], ["O", 0.1255, 0.1956, 0.89], ["B", 0.6487, 0.6979, 0.6837], ["O", 0.3651, 0.8421, 0.7423], ["Si", 0.4934, 0.9276, 0.934], ["Si", 0.507, 0.3938, 0.7537], ["Si", 0.9077, 0.0115, 0.924], ["O", 0.6847, 0.0437, 0.7799], ["Si", 0.2938, 0.2637, 0.5269], ["O", 0.8815, 0.4216, 0.9751], ["B", 0.7291, 0.4371, 0.7499], ["O", 0.5315, 0.8823, 0.5456], ["O", 0.1643, 0.3795, 0.9266], ["Si", 0.6604, 0.0328, 0.8259], ["O", 0.401, 0.8266, 0.449], ["O", 0.658, 0.6434, 0.9781], ["Si", 0.0107, 0.4861, 0.6013], ["O", 0.2236, 0.0244, 0.9259], ["O", 0.5119, 0.5225, 0.6013], ["O", 0.41, 0.6629, 0.561], ["O", 0.7799, 0.1758, 0.4848], ["O", 0.7524, 0.9514, 0.8444], ["O", 0.4388, 0.8872, 0.8943]]}, "structure_after_r2scan": {"lattice_angstrom": [[12.219, 0.0, 0.0], [0.0, 12.219, 0.0], [0.0, 0.0, 34.595]], "sites_fractional": [["In", 0.9569, 0.9858, 0.4424], ["In", 0.2687, 0.2688, 0.4353], ["In", 0.028, 0.5185, 0.4386], ["In", 0.2593, 0.7694, 0.4353], ["In", 0.4513, 0.0011, 0.4516], ["In", 0.7021, 0.2184, 0.4374], ["In", 0.5119, 0.5008, 0.4296], ["In", 0.7473, 0.735, 0.4406], ["As", 0.1225, 0.3735, 0.3959], ["As", 0.3718, 0.1209, 0.395], ["As", 0.1128, 0.889, 0.3995], ["As", 0.3734, 0.6253, 0.3947], ["As", 0.6355, 0.3716, 0.3904], ["As", 0.8566, 0.1194, 0.3946], ["As", 0.6179, 0.8818, 0.4065], ["As", 0.8802, 0.6218, 0.3972], ["In", 0.9919, 0.242, 0.3533], ["In", 0.2445, 0.9987, 0.3527], ["In", 0.0025, 0.7546, 0.3539], ["In", 0.25, 0.4987, 0.3519], ["In", 0.4976, 0.2466, 0.3519], ["In", 0.7396, 0.9868, 0.3531], ["In", 0.5054, 0.7566, 0.3559], ["In", 0.7573, 0.5046, 0.3507], ["As", 0.125, 0.125, 0.309], ["As", 0.375, 0.375, 0.309], ["As", 0.125, 0.625, 0.309], ["As", 0.375, 0.875, 0.309], ["As", 0.625, 0.125, 0.309], ["As", 0.875, 0.375, 0.309], ["As", 0.625, 0.625, 0.309], ["As", 0.875, 0.875, 0.309], ["In", 0.0, 0.0, 0.2649], ["In", 0.25, 0.25, 0.2649], ["In", 0.0, 0.5, 0.2649], ["In", 0.25, 0.75, 0.2649], ["In", 0.5, 0.0, 0.2649], ["In", 0.75, 0.25, 0.2649], ["In", 0.5, 0.5, 0.2649], ["In", 0.75, 0.75, 0.2649], ["As", 0.125, 0.375, 0.2207], ["As", 0.375, 0.125, 0.2207], ["As", 0.125, 0.875, 0.2207], ["As", 0.375, 0.625, 0.2207], ["As", 0.625, 0.375, 0.2207], ["As", 0.875, 0.125, 0.2207], ["As", 0.625, 0.875, 0.2207], ["As", 0.875, 0.625, 0.2207], ["In", 0.0, 0.25, 0.1766], ["In", 0.25, 0.0, 0.1766], ["In", 0.0, 0.75, 0.1766], ["In", 0.25, 0.5, 0.1766], ["In", 0.5, 0.25, 0.1766], ["In", 0.75, 0.0, 0.1766], ["In", 0.5, 0.75, 0.1766], ["In", 0.75, 0.5, 0.1766], ["As", 0.125, 0.125, 0.1324], ["As", 0.375, 0.375, 0.1324], ["As", 0.125, 0.625, 0.1324], ["As", 0.375, 0.875, 0.1324], ["As", 0.625, 0.125, 0.1324], ["As", 0.875, 0.375, 0.1324], ["As", 0.625, 0.625, 0.1324], ["As", 0.875, 0.875, 0.1324], ["In", 0.0092, 0.9958, 0.0858], ["In", 0.2493, 0.2495, 0.086], ["In", 0.0075, 0.4896, 0.0906], ["In", 0.2404, 0.7622, 0.0885], ["In", 0.4976, 0.0037, 0.0889], ["In", 0.7472, 0.2586, 0.0867], ["In", 0.5092, 0.4929, 0.0885], ["In", 0.7481, 0.7517, 0.0908], ["As", 0.1038, 0.3544, 0.0426], ["As", 0.3834, 0.1294, 0.043], ["As", 0.1408, 0.8906, 0.0352], ["As", 0.3827, 0.6364, 0.0525], ["As", 0.6408, 0.3926, 0.0384], ["As", 0.8917, 0.1395, 0.0437], ["As", 0.6165, 0.8672, 0.0455], ["As", 0.8889, 0.6326, 0.054], ["In", 0.0153, 0.1975, 0.9818], ["In", 0.2676, 0.0419, 0.9841], ["In", 0.0208, 0.7314, 0.0052], ["In", 0.2322, 0.5083, 0.0252], ["In", 0.5259, 0.2421, 0.0021], ["In", 0.7423, 0.0149, 0.0168], ["In", 0.4537, 0.7847, 0.0014], ["In", 0.7805, 0.54, 0.9993], ["O", 0.4156, 0.4509, 0.7809], ["Si", 0.4692, 0.8698, 0.8487], ["Si", 0.1115, 0.5866, 0.7553], ["Si", 0.6553, 0.4965, 0.5025], ["Si", 0.3918, 0.931, 0.5402], ["O", 0.5909, 0.3857, 0.4877], ["O", 0.5577, 0.6472, 0.9082], ["Si", 0.965, 0.9666, 0.7214], ["Si", 0.8054, 0.0707, 0.7681], ["O", 0.836, 0.0748, 0.5478], ["O", 0.0339, 0.0711, 0.7396], ["Si", 0.8789, 0.7458, 0.9276], ["Si", 0.0925, 0.6902, 0.6148], ["Si", 0.3754, 0.1508, 0.7528], ["O", 0.5735, 0.0264, 0.9215], ["O", 0.9146, 0.9718, 0.6049], ["Si", 0.0066, 0.5604, 0.6798], ["O", 0.7583, 0.355, 0.7211], ["O", 0.1729, 0.1778, 0.994], ["O", 0.7025, 0.2085, 0.9117], ["O", 0.3008, 0.833, 0.5356], ["O", 0.5823, 0.5514, 0.5358], ["B", 0.2078, 0.4134, 0.5761], ["O", 0.6225, 0.396, 0.7679], ["O", 0.2118, 0.6641, 0.7416], ["Si", 0.5166, 0.6136, 0.57], ["Si", 0.2978, 0.0058, 0.8122], ["Si", 0.9475, 0.7741, 0.7751], ["Si", 0.2622, 0.6354, 0.956], ["O", 0.3824, 0.1003, 0.7964], ["O", 0.7296, 0.3559, 0.8521], ["O", 0.749, 0.7465, 0.9184], ["O", 0.3414, 0.2069, 0.8865], ["Si", 0.4363, 0.2822, 0.9048], ["Si", 0.5071, 0.2578, 0.6297], ["O", 0.5248, 0.8877, 0.6992], ["O", 0.8884, 0.866, 0.5376], ["Si", 0.637, 0.7071, 0.9391], ["Si", 0.0071, 0.9171, 0.6319], ["O", 0.897, 0.4313, 0.5768], ["O", 0.8854, 0.5212, 0.8489], ["Si", 0.3845, 0.4703, 0.6246], ["O", 0.1376, 0.4894, 0.7858], ["Si", 0.2431, 0.1172, 0.8903], ["O", 0.1997, 0.6449, 0.5271], ["O", 0.7813, 0.5125, 0.759], ["Si", 0.2336, 0.9953, 0.6575], ["O", 0.2807, 0.1052, 0.6374], ["O", 0.9317, 0.9822, 0.8771], ["Si", 0.768, 0.4781, 0.8652], ["Si", 0.836, 0.3641, 0.543], ["Si", 0.6756, 0.0999, 0.9366], ["O", 0.333, 0.9112, 0.6683], ["Si", 0.8739, 0.1461, 0.5102], ["O", 0.248, 0.587, 0.9119], ["O", 0.6733, 0.1471, 0.8415], ["O", 0.8928, 0.6098, 0.6973], ["O", 0.7171, 0.9035, 0.5768], ["O", 0.2321, 0.2214, 0.4892], ["O", 0.2716, 0.4729, 0.601], ["O", 0.7825, 0.0196, 0.9366], ["O", 0.8804, 0.8356, 0.4694], ["Si", 0.3338, 0.7056, 0.752], ["O", 0.0251, 0.6671, 0.7768], ["Si", 0.2777, 0.7155, 0.5556], ["O", 0.0908, 0.6465, 0.6593], ["Si", 0.1504, 0.485, 0.832], ["O", 0.5647, 0.1958, 0.6664], ["Si", 0.8043, 0.6208, 0.7325], ["O", 0.2441, 0.1763, 0.7449], ["O", 0.5418, 0.1889, 0.4607], ["Si", 0.9122, 0.4289, 0.9318], ["O", 0.8318, 0.725, 0.7598], ["Si", 0.2856, 0.462, 0.924], ["Si", 0.4914, 0.2963, 0.4818], ["O", 0.6865, 0.6384, 0.7131], ["O", 0.2807, 0.4896, 0.8389], ["O", 0.1401, 0.656, 0.4547], ["O", 0.4248, 0.2716, 0.5208], ["O", 0.6534, 0.5797, 0.4647], ["O", 0.3421, 0.7346, 0.9604], ["O", 0.4221, 0.9437, 0.9721], ["Si", 0.8788, 0.9486, 0.8358], ["Si", 0.0932, 0.6495, 0.4996], ["Si", 0.5969, 0.8477, 0.5814], ["O", 0.4131, 0.3464, 0.6385], ["Si", 0.4632, 0.5673, 0.6924], ["O", 0.2485, 0.3798, 0.5416], ["Si", 0.6844, 0.1375, 0.6597], ["O", 0.4597, 0.1642, 0.6017], ["Si", 0.0988, 0.3155, 0.8951], ["O", 0.9039, 0.671, 0.9649], ["B", 0.6929, 0.2602, 0.5955], ["O", 0.3598, 0.8902, 0.8228], ["Si", 0.1668, 0.0669, 0.7421], ["O", 0.0356, 0.5957, 0.5884], ["Si", 0.9774, 0.587, 0.8744], ["O", 0.5015, 0.4498, 0.7103], ["O", 0.806, 0.1996, 0.7574], ["O", 0.9796, 0.3146, 0.9191], ["O", 0.5355, 0.2873, 0.8737], ["O", 0.393, 0.4089, 0.9066], ["O", 0.6836, 0.5757, 0.8548], ["O", 0.4787, 0.5514, 0.8446], ["O", 0.4058, 0.0472, 0.7246], ["O", 0.9892, 0.07, 0.9455], ["O", 0.6794, 0.0067, 0.6648], ["Si", 0.8372, 0.9555, 0.567], ["O", 0.9971, 0.5184, 0.9142], ["O", 0.6849, 0.7858, 0.6684], ["Si", 0.4004, 0.9204, 0.7092], ["O", 0.1553, 0.6347, 0.9845], ["O", 0.5433, 0.9729, 0.8365], ["Si", 0.3404, 0.1106, 0.5955], ["O", 0.0019, 0.8571, 0.7443], ["O", 0.2708, 0.1822, 0.5652], ["O", 0.3954, 0.0191, 0.5063], ["O", 0.2122, 0.7211, 0.597], ["O", 0.0181, 0.541, 0.4973], ["O", 0.3542, 0.9876, 0.5805], ["O", 0.238, 0.0482, 0.8505], ["O", 0.7714, 0.1839, 0.6903], ["Si", 0.5657, 0.6356, 0.8617], ["O", 0.6043, 0.3201, 0.6068], ["O", 0.7933, 0.4586, 0.9117], ["O", 0.5715, 0.821, 0.9511], ["O", 0.0686, 0.5186, 0.7182], ["O", 0.1345, 0.9561, 0.6297], ["O", 0.7765, 0.4554, 0.5147], ["O", 0.0987, 0.3773, 0.8533], ["Si", 0.661, 0.2519, 0.8691], ["O", 0.8871, 0.0488, 0.8048], ["O", 0.1868, 0.0144, 0.7002], ["O", 0.7264, 0.1705, 0.6164], ["O", 0.9705, 0.9404, 0.676], ["O", 0.9391, 0.7074, 0.888], ["O", 0.9107, 0.2742, 0.5206], ["O", 0.0238, 0.7594, 0.5095], ["O", 0.9245, 0.8656, 0.94], ["O", 0.2057, 0.9898, 0.7783], ["O", 0.3131, 0.5063, 0.969], ["Si", 0.382, 0.5387, 0.8138], ["O", 0.0892, 0.5909, 0.8503], ["O", 0.6553, 0.1296, 0.9822], ["O", 0.3537, 0.6592, 0.7959], ["O", 0.742, 0.2911, 0.5625], ["O", 0.8396, 0.9941, 0.7322], ["O", 0.451, 0.26, 0.7479], ["O", 0.9808, 0.4688, 0.6467], ["O", 0.4243, 0.6429, 0.7271], ["O", 0.4104, 0.3662, 0.4521], ["O", 0.5972, 0.7136, 0.5824], ["B", 0.7777, 0.2458, 0.7228], ["O", 0.3642, 0.5426, 0.6629], ["O", 0.5383, 0.756, 0.8428], ["O", 0.4725, 0.2426, 0.9468], ["O", 0.9738, 0.0823, 0.4893], ["O", 0.5506, 0.6407, 0.6677], ["O", 0.9287, 0.8382, 0.816], ["B", 0.9301, 0.8195, 0.5057], ["O", 0.1025, 0.3913, 0.5867], ["O", 0.5479, 0.8899, 0.6222], ["O", 0.0103, 0.7929, 0.6163], ["Si", 0.6095, 0.8949, 0.6635], ["O", 0.13, 0.1898, 0.8907], ["B", 0.6419, 0.6899, 0.6823], ["O", 0.3519, 0.8348, 0.7416], ["Si", 0.495, 0.924, 0.9335], ["Si", 0.497, 0.3862, 0.7517], ["Si", 0.9101, 0.9903, 0.9235], ["O", 0.6828, 0.0319, 0.7804], ["Si", 0.2917, 0.2599, 0.5279], ["O", 0.8892, 0.422, 0.9769], ["B", 0.7202, 0.4216, 0.75], ["O", 0.5151, 0.8813, 0.5467], ["O", 0.1849, 0.3776, 0.9235], ["Si", 0.6594, 0.0227, 0.8264], ["O", 0.3993, 0.8423, 0.4485], ["O", 0.6538, 0.6364, 0.9773], ["Si", 0.0037, 0.4704, 0.5999], ["O", 0.2564, 0.0368, 0.9258], ["O", 0.4889, 0.5212, 0.602], ["O", 0.3968, 0.6582, 0.5576], ["O", 0.7643, 0.1545, 0.4849], ["O", 0.7483, 0.9379, 0.8449], ["O", 0.4388, 0.8815, 0.8943]]}, "definitions": "The barrier for holes is the channel's valence edge less the insulator's, and that for electrons is the insulator's conduction edge less the channel's. By our own rule, the glass's valence edge passes over one filled level for every 20 anions, which in oxides usually puts it 0.2 to 0.7 eV under the highest, and with nitrogen can put it further. Its conduction edge passes over up to as many empty levels that are spread over fewer than ten atoms.", "run_times": ["r²SCAN and HSE06 on the channel's crystal in our DFT code (8 atoms): 52 s on 16 vCPUs (AMD EPYC).", "melt, quench and vibrations of the glass with PET-MAD, 6 runs (118 atoms): 2,269 to 2,342 s each on 4 vCPUs (AMD EPYC).", "r²SCAN relaxation of the glass in our DFT code, 6 runs (118 atoms): 123 to 298 s each on 16 vCPUs (AMD EPYC).", "levels of the glass in our DFT code, once with HSE06 and twice with dielectric-dependent PBE0, 6 runs (118 atoms): 240 to 403 s each on 16 vCPUs (AMD EPYC, Intel Xeon).", "melt and quench of the insulator on the channel with PET-MAD, 10 runs (274 atoms): 779 to 1,994 s each on 16 vCPUs (AMD EPYC, Intel Xeon).", "r²SCAN relaxation of the stack in our DFT code, 10 runs (274 atoms): 338 to 673 s each on 16 vCPUs (AMD EPYC, Intel Xeon)."]}